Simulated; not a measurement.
{"material": "amorphous Zr₈₂La₁₈ oxynitride with 42% N", "family": "amorphous high-κ oxides", "design": {"base": "Zr", "second": "La", "second_percent": 18, "third": null, "third_percent": 0, "fourth": null, "fourth_percent": 0, "nitrogen": 42}, "nominal_atomic_percent": {"La": 6.98, "N": 25.71, "O": 35.51, "Zr": 31.8}, "method": "One cell of this glass, which learned potentials quenched from the melt and DFT then relaxed. One cell's values scatter about the glass's. Springs kept the hot anions from pairing. So fast a quench leaves more disorder than a real glass has, and the composition may really crystallise or unmix. VASP then calculated the cells in r²SCAN+rVV10 at one k-point, without spin. A cell counts as relaxed if no force is over 0.15 eV/Å. A learned potential proposes how the ions follow a strain or a field, and directions in which it slides are pinned. That can leave one cell's modulus a fifth too high. The moduli are Voigt's averages, an upper bound. Neighbours are counted within 1.32 times the cation's usual distance to its three nearest anions, and their means are over the cations. The mean bond length averages each kind of bond's median. The formation energy is from the elements' crystals and molecules, whose runs had their own cutoff and k-meshes, with no correction. The electrons' responses are plain r²SCAN's. The spectrum is of independent electrons on a finer mesh, with the empty bands raised by HSE06's shift. Tauc's line is fitted where α is 30,000 to 200,000 per cm, and no gap is given where it ends well below the cells' lowest transitions. The index is at 633 nm, from ε∞ in a finite field, with that spectrum's dispersion.", "check_against_measurements": {"summary": "Against measurements on dense films and bulk glasses of oxides and oxynitrides, this method's mean error, and its root-mean-square error in a change, were: density 1% low and 5% (45 cases); Young's modulus 18% low and 21% (29 cases); index 1% high and 3% (34 cases); dielectric constant κ 3% low and 37% (76 cases); Tauc gap 13% low and 23% (31 cases, and 1 with no value). Over amorphous materials of all sorts, they were 1% high and 2% for 50 bond lengths, and 1% high and 13% for 53 coordination numbers. No formation energy or thermal conductivity was compared.", "properties": {"density": {"bar": "met", "least_change_taken_as_resolved": "12%"}, "Young's modulus": {"bar": "missed, with an error in a change of 21% (23% among films), against a bar of 11% and 64% for predicting no change", "least_change_taken_as_resolved": "26%"}, "refractive index": {"bar": "missed, with an error in a change of 4.1% among films, against a bar of 3.5% and 19% for predicting no change", "least_change_taken_as_resolved": "7%"}, "dielectric constant κ": {"bar": "missed, with an error in a change of 37% (45% among films), against a bar of 15% and 90% for predicting no change", "least_change_taken_as_resolved": "57%"}, "Tauc gap": {"bar": "missed, with an error in a change of 23%, against a bar of 9% and 39% for predicting no change", "least_change_taken_as_resolved": "26%"}, "mean bond length": {"bar": "missed, with an error in a change of 2.7% among films, against a bar of 2% and 22% for predicting no change", "least_change_taken_as_resolved": "4%"}, "mean coordination number": {"bar": "missed, with an error in a change of 13% (15% among films), against a bar of 10% and 69% for predicting no change", "least_change_taken_as_resolved": "17%"}}}, "known_limit": "In the comparison with measurements, five of nine films with much La or Zr had a calculated κ of 1.6 to 1.8 times the measured one, though two of LaLuO₃ had a third too little. So a rise in κ that comes from adding either may not be real.", "atoms_in_the_cell": {"La": 7, "N": 25, "O": 35, "Zr": 31}, "density_g_per_cm3": 5.808, "youngs_modulus_gpa": 157.455, "mean_coordination": 6.158, "mean_bond_length_angstrom": 2.239, "formation_energy_ev_per_atom": -2.841, "static_dielectric_constant": 27.53, "refractive_index": 2.511, "tauc_gap_ev": 3.055, "bulk_modulus_gpa": 129.409, "shear_modulus_gpa": 60.69, "electronic_dielectric_constant": 5.886, "hse06_gap_between_levels_at_gamma_ev": 3.15, "failures": [], "structure_from_the_learned_potential": {"cubic_cell_side_angstrom": 11.042, "positions_angstrom": {"La": [[6.517, 8.317, 8.46], [3.31, 3.3, 1.074], [3.252, 5.048, 8.129], [8.052, 0.44, 10.201], [8.598, 7.373, 0.149], [0.622, 2.009, 9.834], [0.505, 10.482, 4.796]], "N": [[9.592, 5.117, 10.675], [4.959, 10.346, 2.869], [7.255, 5.426, 1.489], [5.129, 5.046, 5.076], [10.61, 6.611, 4.784], [7.771, 8.673, 2.354], [4.463, 5.152, 2.129], [9.941, 3.745, 2.822], [9.504, 3.22, 5.922], [3.378, 10.705, 7.126], [0.615, 1.861, 7.168], [8.992, 8.442, 8.692], [9.993, 9.765, 0.482], [9.351, 5.507, 7.457], [7.343, 3.101, 10.346], [5.604, 0.685, 5.18], [3.521, 3.158, 6.232], [4.761, 7.572, 0.745], [7.196, 3.278, 4.721], [6.557, 3.664, 7.561], [2.279, 8.95, 1.607], [0.486, 8.261, 7.354], [2.277, 6.021, 4.019], [1.487, 6.306, 1.441], [3.173, 1.848, 9.072]], "O": [[6.944, 9.246, 10.549], [10.436, 0.861, 3.111], [7.18, 0.126, 1.307], [2.574, 0.117, 3.911], [4.128, 10.208, 0.125], [10.436, 9.173, 3.213], [9.659, 2.988, 8.645], [10.009, 6.777, 2.142], [1.881, 9.708, 9.447], [10.195, 0.213, 8.969], [7.816, 0.471, 3.755], [1.079, 4.328, 8.958], [1.535, 5.112, 6.472], [7.205, 2.794, 2.261], [6.923, 6.681, 6.812], [1.772, 1.215, 1.075], [0.048, 7.597, 10.574], [2.29, 8.879, 5.398], [7.519, 6.07, 4.309], [4.468, 7.951, 3.96], [5.847, 0.77, 9.245], [7.801, 0.212, 7.442], [8.664, 8.739, 5.463], [3.638, 7.092, 6.832], [5.865, 9.134, 5.979], [9.522, 0.462, 5.493], [4.719, 2.865, 3.644], [2.458, 6.629, 9.696], [4.231, 8.814, 8.956], [4.557, 4.308, 10.207], [4.52, 1.466, 1.396], [1.711, 3.507, 3.12], [6.935, 6.216, 9.739], [0.988, 3.706, 0.489], [9.827, 1.985, 0.564]], "Zr": [[8.999, 10.409, 2.18], [0.666, 5.565, 10.614], [8.32, 4.599, 9.152], [0.407, 5.408, 3.035], [4.033, 11.022, 9.285], [10.762, 9.282, 9.325], [5.947, 1.194, 2.937], [7.777, 4.789, 6.071], [10.907, 4.127, 7.16], [9.594, 1.403, 7.255], [3.144, 10.921, 1.875], [3.372, 6.933, 2.472], [6.284, 4.567, 3.209], [5.626, 5.729, 0.332], [1.383, 6.953, 5.591], [7.421, 10.561, 5.626], [2.604, 8.871, 7.569], [4.227, 10.08, 4.831], [3.106, 8.308, 10.73], [8.96, 2.327, 4.169], [8.875, 7.507, 3.745], [0.25, 2.318, 2.022], [3.265, 4.194, 4.453], [9.575, 7.558, 6.975], [5.708, 2.83, 9.26], [5.298, 6.98, 5.55], [6.029, 9.31, 1.349], [8.582, 3.77, 1.056], [0.333, 8.345, 1.492], [5.541, 2.682, 5.792], [2.602, 1.588, 7.099]]}}, "structure_relaxed_by_dft": {"cubic_cell_side_angstrom": 11.043, "positions_angstrom": {"La": [[6.512, 8.325, 8.458], [3.303, 3.305, 1.086], [3.246, 4.996, 8.118], [8.055, 0.441, 10.2], [8.596, 7.411, 0.155], [0.627, 2.012, 9.823], [0.506, 10.451, 4.838]], "N": [[9.609, 5.13, 10.676], [4.949, 10.36, 2.869], [7.273, 5.447, 1.512], [5.127, 5.042, 5.089], [10.62, 6.591, 4.778], [7.779, 8.688, 2.347], [4.485, 5.153, 2.127], [9.961, 3.751, 2.816], [9.493, 3.193, 5.915], [3.367, 10.69, 7.127], [0.608, 1.842, 7.15], [8.99, 8.464, 8.679], [9.974, 9.769, 0.464], [9.344, 5.503, 7.442], [7.338, 3.158, 10.368], [5.606, 0.673, 5.178], [3.533, 3.144, 6.231], [4.785, 7.57, 0.721], [7.185, 3.259, 4.747], [6.545, 3.654, 7.575], [2.3, 8.937, 1.626], [0.48, 8.266, 7.354], [2.276, 6.027, 3.995], [1.523, 6.32, 1.414], [3.146, 1.854, 9.063]], "O": [[6.947, 9.256, 10.549], [10.445, 0.872, 3.129], [7.181, 0.138, 1.319], [2.559, 0.096, 3.927], [4.116, 10.195, 0.142], [10.436, 9.193, 3.201], [9.669, 3.005, 8.637], [10.026, 6.79, 2.144], [1.88, 9.707, 9.456], [10.192, 0.219, 8.967], [7.821, 0.475, 3.762], [1.077, 4.337, 8.923], [1.55, 5.056, 6.406], [7.239, 2.81, 2.289], [6.915, 6.656, 6.832], [1.762, 1.213, 1.064], [0.039, 7.609, 10.58], [2.312, 8.867, 5.421], [7.522, 6.058, 4.318], [4.486, 7.959, 3.964], [5.827, 0.783, 9.291], [7.774, 0.241, 7.449], [8.651, 8.722, 5.452], [3.669, 7.068, 6.872], [5.867, 9.13, 5.995], [9.515, 0.429, 5.512], [4.719, 2.856, 3.638], [2.451, 6.657, 9.638], [4.238, 8.838, 8.968], [4.527, 4.33, 10.193], [4.52, 1.47, 1.38], [1.719, 3.502, 3.112], [6.948, 6.238, 9.753], [0.985, 3.72, 0.472], [9.807, 1.96, 0.585]], "Zr": [[9.024, 10.448, 2.18], [0.685, 5.583, 10.583], [8.352, 4.631, 9.157], [0.407, 5.402, 3.019], [4.006, 11.028, 9.305], [10.764, 9.296, 9.328], [5.944, 1.212, 2.941], [7.749, 4.781, 6.089], [10.903, 4.12, 7.12], [9.582, 1.404, 7.257], [3.135, 10.926, 1.887], [3.38, 6.947, 2.47], [6.294, 4.58, 3.213], [5.634, 5.721, 0.331], [1.391, 6.929, 5.58], [7.423, 10.557, 5.63], [2.604, 8.842, 7.588], [4.222, 10.056, 4.835], [3.116, 8.296, 10.728], [8.956, 2.324, 4.156], [8.849, 7.504, 3.721], [0.25, 2.314, 2.013], [3.259, 4.186, 4.464], [9.574, 7.563, 6.976], [5.709, 2.833, 9.285], [5.302, 6.975, 5.565], [6.029, 9.333, 1.352], [8.591, 3.8, 1.065], [0.341, 8.351, 1.499], [5.543, 2.657, 5.808], [2.593, 1.568, 7.079]]}}, "run_times": ["melt and quench on the learned potential PET-MAD-S 1.6 (with VASP's single points, to correct its pressure), 6 runs (98 to 103 atoms): 8,454 to 13,068 s each on 4 vCPUs (AMD EPYC).", "r²SCAN+rVV10 relaxation in VASP, 6 runs (98 to 103 atoms): 488 to 2,597 s each on 16 vCPUs (AMD EPYC, Intel Xeon).", "r²SCAN response to a field in VASP, 4 runs (98 to 103 atoms): 1,945 to 4,017 s each on 16 vCPUs (AMD EPYC, Intel Xeon).", "r²SCAN+rVV10 force constants in VASP, 4 runs (98 to 103 atoms): 690 to 1,187 s each on 16 vCPUs (AMD EPYC).", "r²SCAN+rVV10 elastic constants in VASP, 6 runs (98 to 103 atoms): 1,160 to 2,022 s each on 16 vCPUs (AMD EPYC, Intel Xeon).", "HSE06 levels in VASP, 4 runs (98 to 103 atoms): 486 to 554 s each on 16 vCPUs (AMD EPYC, Intel Xeon).", "r²SCAN optical spectrum in VASP, 4 runs (98 to 103 atoms): 925 to 1,694 s each on 16 vCPUs (AMD EPYC)."]}